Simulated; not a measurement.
{"formula": "InGaO3", "space_group": "R-3", "property": "lattice thermal conductivity", "of": {"temperature_K": 600}, "method": {"name": "the phonons' Boltzmann equation with three-phonon, four-phonon and isotope scattering, and wave-like tunnelling between branches, on forces from r²SCAN", "program": "The DFT code, phono3py 4.13 and FourPhonon 1.3, with our own scripts for the force constants", "known_error": "In our test of r²SCAN near 300 K on 7 crystals with such strongly damped phonons, it was typically a factor of 1.4 from the measured value, and mostly too low."}, "notes": ["In and Ga are ordered here on sites with like surroundings, over which a real sample may mix them at random. The conductivity is the ordered model's. Scattering by disorder is left out, so the disordered alloy's may be several times lower, above all where it mixes unlike masses.", "The conductivity is a mean over directions, for the perfect lattice as it is at 0 K, whether or not that survives to this temperature.", "The force constants were fitted to the forces in 142 randomly displaced supercells, with Born charges found by perturbation theory with r²SCAN.", "The strongest bonds set the cubic forces' share, which says little of a loosely held atom.", "The carriers' medians are weighted by the heat that each mode carries, and that of the free path needn't be the product of the other two. These medians follow whichever modes still carry the heat, so more scattering can raise them.", "Branches are counted from the lowest at each wavevector.", "The phonons' mesh has 1,089 wavevectors, and a listed mode's share of the heat is that of all its equivalent wavevectors together. The modes nearest Γ also stand for the longer waves that the mesh misses, so their shares, and those of the lowest frequencies, depend on the mesh.", "Tunnelling between branches is in the conductivity, and is left out of the shares of the heat and of the medians. Tunnelling isn't calculated again for any figure in grains, with one isotope or without four-phonon scattering.", "The grains' walls are taken to scatter every phonon.", "Wavevectors q are in the reciprocal axes of the conventional cell.", "The remaining notes are on the crystal's structure and ground state.", "The gap of an oxide of Zn, Cd, In or tetravalent Sn in r²SCAN is often half the real one."], "caution": "Some of these results are doubtful; see the notes after them.", "structure": {"cell": {"a": 5.226, "c": 14.113}, "sites": [["In", "6c", 0, 0, 0.1382], ["Ga", "6c", 0, 0, 0.3504], ["O", "18f", 0.0223, 0.3797, 0.9216]], "relaxed_in": "r²SCAN", "starting_structure": "a calculated one from the Alexandria database"}, "values": {"conductivity_W_per_m_K": 5.4, "conductivity_by_axis_W_per_m_K": {"a": 5.2, "b": 5.2, "c": 5.7}, "isotopically_pure_conductivity_W_per_m_K": 5.4, "conductivity_in_100_nm_grains_W_per_m_K": 3.8, "lattice_thermal_diffusivity_mm2_per_s": 1.6, "isochoric_heat_capacity_MJ_per_m3_K": 3.47, "heat_carriers": {"median_free_path_nm": 37, "median_speed_km_per_s": 3.4, "median_lifetime_ps": 8.5, "percent_of_heat_capacity_that_carries_half_the_heat": 0.42}, "frequency_below_which_heat_is_carried_cm-1": {"50%": 65, "90%": 203}, "percent_of_heat_by_frequency_cm-1": {"0 to 50": 33, "50 to 100": 42, "100 to 150": 9, "150 to 200": 6, "200 to 250": 3, "250 to 300": 1, "300 to 350": 1, "over 350": 4}, "percent_of_heat_by_branch": {"1": 18, "2": 33, "3": 28, "4": 2, "5": 2, "6": 2, "7 to 30": 14}, "modes_that_carry_the_most_heat": [{"branch": 3, "at": "q = (1/11, 0, 0)", "equivalent_wavevectors": 6, "frequency_cm-1": 47, "speed_km_per_s": 6.9, "lifetime_ps": 26, "percent_of_heat": 8.6}, {"branch": 3, "at": "q = (0, 0, 1/3)", "equivalent_wavevectors": 2, "frequency_cm-1": 51, "speed_km_per_s": 6.3, "lifetime_ps": 43, "percent_of_heat": 5.4}, {"branch": 2, "at": "q = (1/11, 0, 0)", "equivalent_wavevectors": 6, "frequency_cm-1": 26, "speed_km_per_s": 3.9, "lifetime_ps": 48, "percent_of_heat": 5.1}, {"branch": 2, "at": "q = (1/11, 0, 1/3)", "equivalent_wavevectors": 6, "frequency_cm-1": 39, "speed_km_per_s": 3.7, "lifetime_ps": 46, "percent_of_heat": 4.5}, {"branch": 2, "at": "q = (0, 1/11, 1/3)", "equivalent_wavevectors": 6, "frequency_cm-1": 39, "speed_km_per_s": 3.7, "lifetime_ps": 31, "percent_of_heat": 3.0}, {"branch": 3, "at": "q = (1/11, 0, 1/3)", "equivalent_wavevectors": 6, "frequency_cm-1": 68, "speed_km_per_s": 6.4, "lifetime_ps": 9.3, "percent_of_heat": 2.7}, {"branch": 3, "at": "q = (1/11, 1/11, 0)", "equivalent_wavevectors": 6, "frequency_cm-1": 80, "speed_km_per_s": 6.5, "lifetime_ps": 9.1, "percent_of_heat": 2.2}, {"branch": 3, "at": "q = (0, 1/11, 1/3)", "equivalent_wavevectors": 6, "frequency_cm-1": 65, "speed_km_per_s": 6.1, "lifetime_ps": 8.2, "percent_of_heat": 2.2}], "heat_capacity_weighted_anharmonic_linewidth_percent_of_frequency": 4.7, "cubic_forces_at_classical_thermal_displacements_percent_of_harmonic": 20, "four_phonon_percent_of_heat_carrying_phonons_scattering": 9, "tunnelling_percent_of_conductivity": 11}, "ground_state": {"method": "r²SCAN", "program": "dft", "energy_above_hull_meV_per_atom": 44, "magnetic_order": "none"}, "notes_on_the_results": {"notes": ["The conductivity would be 8% higher without four-phonon scattering, and unchanged in the relaxation-time approximation.", "Our own correction for the longest sound waves, which phono3py's mesh samples poorly, gives 14% of the conductivity.", "At 600 K its phonons are strongly damped. Heat then also shifts their frequencies, which is left out, and can change the value by a third or more.", "A separate calculation of its harmonic spectrum, by frozen waves, found no imaginary mode at its own wavevectors.", "The remaining notes are on the crystal's structure and ground state.", "The crystal lies 44 meV per atom above another structure of this formula, a measured one (COD 4031807) in space group P6_3/mmc."]}, "run_times": {"this_property": ["Drawing of randomly displaced supercells: 2 s on 4 vCPUs (AMD EPYC).", "r²SCAN single point, 144 runs: from 8 s (30 atoms, 9 k-points) to 38 s (50 atoms, 9 k-points) on 4 vCPUs, summing to 41 min.", "r²SCAN single point, 2 runs (50 atoms, 12 k-points): 10 s each on 16 vCPUs (AMD EPYC).", "r²SCAN DFPT permittivity and Born charges with their ground state (10 atoms, 5×5×5 k-mesh, 5×5×5 k-mesh for the density and further k-points of its own for the field's response): 16 s on 16 vCPUs (AMD EPYC).", "phono3py and FourPhonon, phonon Boltzmann transport with three-phonon scattering and randomly sampled four-phonon processes, after a fit of force constants to given forces (10 atoms, 1,089 three-phonon q-points): 4.2 min on 16 vCPUs (Intel Xeon).", "Together these used 4.0 vCPU-hours."]}}